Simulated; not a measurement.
{"formula": "CaNiSi2O6", "space_group": "C2/c", "property": "lattice thermal conductivity", "of": {"temperature_K": 600}, "method": {"name": "the phonons' Boltzmann equation with three-phonon, four-phonon and isotope scattering but none by spins, and wave-like tunnelling between branches, on forces from r²SCAN+U", "program": "The DFT code, phono3py 4.13 and FourPhonon 1.3, with our own scripts for the force constants", "known_error": "In our test of r²SCAN near 300 K on 44 crystals that are bonded in three dimensions, it lay typically 13% above single crystals' measured values and 50% above polycrystals', and one in ten was off by a factor of 2. None of those was a metal or a magnet, or held hydrogen."}, "notes": ["The conductivity is a mean over directions, for the perfect lattice as it is at 0 K, whether or not that survives to this temperature.", "The force constants were fitted to the forces in 36 randomly displaced supercells, with Born charges found by perturbation theory with PBEsol+U, on the crystal as relaxed in that, with a U of 6.2 eV on Ni.", "The forces are those of the antiferromagnetic state that was calculated, at 0 K. Heat that the spins carry is left out, and so is their scattering of phonons. That scattering would lower the lattice's part, above all where the spins are disordered. In our test at 300 K, MnF₂, MnO and MnTe, and NiO and Fe₂O₃ with a U, came out at 0.7 to 1.4 times their measured conductivities, but Cr₂O₃ at 3.4 times.", "The strongest bonds set the cubic forces' share, which says little of a loosely held atom.", "The carriers' medians are weighted by the heat that each mode carries, and that of the free path needn't be the product of the other two. These medians follow whichever modes still carry the heat, so more scattering can raise them.", "Branches are counted from the lowest at each wavevector.", "The phonons' mesh has 350 wavevectors, and a listed mode's share of the heat is that of all its equivalent wavevectors together. The modes nearest Γ also stand for the longer waves that the mesh misses, so their shares, and those of the lowest frequencies, depend on the mesh.", "Tunnelling between branches is in the conductivity, and is left out of the shares of the heat and of the medians.", "The grains' walls are taken to scatter every phonon. The values by axis within one grain have the bulk crystal's tunnelling.", "An element's sites are numbered in the order in which the structure lists them.", "The heat capacity and the diffusivity too are the vibrations' alone.", "Wavevectors q are in the reciprocal axes of the conventional cell.", "The remaining notes are on the crystal's structure and ground state.", "In our tests on oxides of divalent Mn or Ni, the gap in r²SCAN with a U was mostly too narrow, by up to 1.8 eV.", "r²SCAN+U can choose the wrong magnetic order, or give one to a crystal that really has none."], "values": {"conductivity_W_per_m_K": 4.2, "conductivity_by_axis_W_per_m_K": {"a": 3.6, "b": 3.2, "c": 5.7}, "isotopically_pure_conductivity_W_per_m_K": 4.2, "conductivity_in_100_nm_grains_W_per_m_K": 3.6, "conductivity_by_axis_within_one_100_nm_grain_W_per_m_K": {"a": 2.9, "b": 2.7, "c": 5.1}, "frequency_below_which_heat_is_carried_in_100_nm_grains_cm-1": {"50%": 114, "90%": 448}, "percent_of_heat_by_the_lowest_three_branches_in_100_nm_grains": 54, "lattice_thermal_diffusivity_mm2_per_s": 1.3, "isochoric_heat_capacity_MJ_per_m3_K": 3.33, "heat_carriers": {"median_free_path_nm": 9.6, "median_speed_km_per_s": 3.8, "median_lifetime_ps": 2.4, "percent_of_heat_capacity_that_carries_half_the_heat": 1.0}, "frequency_below_which_heat_is_carried_cm-1": {"50%": 93, "90%": 366}, "percent_of_heat_by_frequency_cm-1": {"0 to 100": 53, "100 to 200": 24, "200 to 300": 10, "300 to 400": 3, "400 to 500": 3, "500 to 600": 2, "over 600": 5}, "percent_of_heat_by_branch": {"1": 21, "2": 21, "3": 20, "4": 4, "5": 2, "6": 2, "7 to 60": 31}, "modes_that_carry_the_most_heat": [{"branch": 3, "at": "q = (1/5, 0, 0)", "equivalent_wavevectors": 2, "frequency_cm-1": 56, "speed_km_per_s": 7.7, "lifetime_ps": 17, "percent_of_heat": 4.9}, {"branch": 1, "at": "q = (1/5, 1/5, 0)", "equivalent_wavevectors": 4, "frequency_cm-1": 40, "speed_km_per_s": 3.8, "lifetime_ps": 24, "percent_of_heat": 3.1}, {"branch": 3, "at": "q = (0, 1/5, 0)", "equivalent_wavevectors": 2, "frequency_cm-1": 52, "speed_km_per_s": 6.8, "lifetime_ps": 9.9, "percent_of_heat": 2.5}, {"branch": 3, "at": "q = (0, 0, 1/7)", "equivalent_wavevectors": 2, "frequency_cm-1": 78, "speed_km_per_s": 7.7, "lifetime_ps": 5.8, "percent_of_heat": 2.3}, {"branch": 2, "at": "q = (0, 0, 1/7)", "equivalent_wavevectors": 2, "frequency_cm-1": 41, "speed_km_per_s": 4.3, "lifetime_ps": 17, "percent_of_heat": 2.2}, {"branch": 3, "at": "q = (1/5, 1/5, 0)", "equivalent_wavevectors": 4, "frequency_cm-1": 78, "speed_km_per_s": 7.0, "lifetime_ps": 3.7, "percent_of_heat": 1.7}, {"branch": 3, "at": "q = (0, 1/5, 1/7)", "equivalent_wavevectors": 4, "frequency_cm-1": 92, "speed_km_per_s": 6.5, "lifetime_ps": 3.6, "percent_of_heat": 1.6}, {"branch": 2, "at": "q = (1/5, 0, −1/7)", "equivalent_wavevectors": 2, "frequency_cm-1": 49, "speed_km_per_s": 4.6, "lifetime_ps": 11, "percent_of_heat": 1.5}], "heat_capacity_weighted_anharmonic_linewidth_percent_of_frequency": 2.9, "cubic_forces_at_classical_thermal_displacements_percent_of_harmonic": 19, "four_phonon_percent_of_heat_carrying_phonons_scattering": 12, "tunnelling_percent_of_conductivity": 19}, "structure": {"cell": {"a": 9.762, "b": 8.891, "c": 5.24, "beta": 105.93}, "sites": [["Ca", "4e", 0, 0.2023, 0.25], ["Ni", "4e", 0, 0.5908, 0.25], ["Si", "8f", 0.2128, 0.0931, 0.7718], ["O", "8f", 0.1161, 0.413, 0.1431], ["O", "8f", 0.1395, 0.2511, 0.6799], ["O", "8f", 0.1485, 0.0186, 0.0064]], "relaxed_in": "r²SCAN+U (U = 2.4 eV on Ni)", "starting_structure": "a measured one from the Crystallography Open Database"}, "ground_state": {"method": "r²SCAN+U", "program": "dft", "energy_above_hull_meV_per_atom": 0, "magnetic_order": "antiferromagnetic"}, "notes_on_the_results": {"notes": ["The conductivity would be 12% higher without four-phonon scattering, and unchanged in the relaxation-time approximation.", "Our own correction for the longest sound waves, which phono3py's mesh samples poorly, gives 11% of the conductivity.", "Tunnelling isn't calculated again for the mean values without four-phonon scattering, with one isotope of each element and in grains, but is held at 0.80 W/(m K).", "By the fitted force constants, the lowest optical mode at Γ is 111 cm⁻¹, with 71% of its kinetic energy on Ca, 13% on O and 12% on Si; and the lowest mode of the waves that double the cell, at q = (1/2, 1/2, 0), is 82 cm⁻¹, with 30% of its kinetic energy on Ca, 27% on O (13% on O1), 24% on Ni and 18% on Si.", "A separate calculation of its harmonic spectrum, by frozen waves, found no imaginary mode at its own wavevectors."]}, "run_times": {"this_property": ["Drawing of randomly displaced supercells: 4 s on 4 vCPUs (Intel Xeon).", "r²SCAN+U single point, 2 runs (200 atoms, 4 k-points, spin-polarised): 5 to 6 s each on one H100 GPU.", "r²SCAN+U single point, 34 runs (spin-polarised): from 44 s (120 atoms, 2 k-points) to 6.5 min (200 atoms, 2 k-points) on 4 vCPUs, summing to 85 min.", "r²SCAN+U single point, 4 runs (200 atoms, spin-polarised): from 2.1 min (6 k-points) to 2.4 min (2×2×2 k-mesh) on 16 vCPUs (AMD EPYC), summing to 9.2 min.", "PBEsol+U single point, 2 runs (40 atoms, spin-polarised): 25 s (24 k-points) and 4.5 min (84 k-points) on 4 vCPUs.", "PBEsol+U relaxation (40 atoms, 24 k-points, spin-polarised, 6 steps): 31 s on 4 vCPUs (AMD EPYC 9R45).", "PBEsol+U single point with band energies, 3 runs (40 atoms, 84 k-points, spin-polarised): from 43 s (bands at 10 k-points) to 95 s (bands at 68 k-points) on 4 vCPUs (AMD EPYC 9R45), summing to 3.4 min.", "PBEsol+U DFPT permittivity and Born charges with their ground state (40 atoms, 24 k-points, 48-point k-mesh for the field's response in a reduced basis, spin-polarised): 6.7 min on 16 vCPUs (Intel Xeon).", "phono3py and FourPhonon, phonon Boltzmann transport with three-phonon scattering and randomly sampled four-phonon processes, after a fit of force constants to given forces (20 atoms, 350 three-phonon q-points): 7.3 min on 16 vCPUs (AMD EPYC).", "Together these used 12 vCPU-hours and 10 s of an H100."]}}